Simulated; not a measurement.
{"formula": "CoCr2O4", "space_group": "Fd-3m", "property": "surface energy and band edges", "of": {"face": "(1 1 1)", "termination": "half a plane of Cr, with Co at 0.60 Å beneath it as cut"}, "method": {"name": "r²SCAN+U (U = 2.3 eV on Co and 1 eV on Cr) on a slab", "program": "dft", "known_error": "Magnets with a gap are untested, and on ten faces of other crystals ionisation energies were on average 0.8 eV too low in r²SCAN and 0.4 eV off in HSE06, and up to 1.7 and 1.1 too low. No slab in those tests had a U."}, "notes": ["The slab was started in the crystal's magnetic order, and no other was tried at the face.", "The band edges are the crystal's own, and leave out the face's states in the gap.", "The moments are sizes, for each element's outermost atoms, however deep those lie. Each is within a sphere whose radius is about 0.4 of its atom's shortest bond, so a change in that bond at the face changes the value by that alone.", "The cut leaves half of one plane on each side, and a face that ends in a whole plane can have very different values.", "The cut breaks 9.9 Cr–O (1.99 Å) and 6.6 Co–O (1.98 Å) bonds per nm², for the two new faces together.", "The slab is bare and stoichiometric. A learned potential (PET-OMat) chose its cut and starting positions, from which r²SCAN+U relaxed it, with its middle held. A reconstruction may have been missed.", "The remaining notes are on the crystal's structure and ground state.", "In our tests on oxides, the gap in r²SCAN with a U missed measured ones by 0.5 eV on average, and was about as often too wide as too narrow.", "r²SCAN+U can choose the wrong magnetic order, or give one to a crystal that really has none."], "caution": "Some of these results are doubtful; see the notes after them.", "structure": {"origin_choice": 2, "cell": {"a": 8.351}, "sites": [["Co", "8a", 0.125, 0.125, 0.125], ["Cr", "16d", 0.5, 0.5, 0.5], ["O", "32e", 0.2619, 0.2619, 0.2619]], "relaxed_in": "r²SCAN+U (U = 2.3 eV on Co and 1 eV on Cr)", "starting_structure": "a measured one from the Crystallography Open Database", "slab": {"atoms": 140, "thickness_A": 24.1, "surface_cell": {"a": 5.91, "b": 10.23, "gamma": 90.0}}}, "values": {"surface_energy_J_per_m2": 2.14, "ionisation_energy_eV": 4.43, "electron_affinity_eV": 1.77, "gap_at_face_eV": 0.86, "filled_surface_states_above_valence_top_eV": 0.42, "empty_surface_states_below_conduction_bottom_eV": 1.38, "tensile_surface_stress_averaged_over_directions_N_per_m": -0.7, "outer_atoms_move_out_from_slab_middle_A": {"Cr": -0.06}, "moment_within_spheres_of_topmost_atoms_μB": {"Cr": 2.86, "Co": 2.46}, "their_moment_within_spheres_in_the_crystal_μB": {"Cr": 2.45, "Co": 2.48}}, "ground_state": {"method": "r²SCAN+U", "program": "dft", "energy_above_hull_meV_per_atom": 0, "magnetic_order": "ferrimagnetic"}, "notes_on_the_results": {"notes": ["A calculation of the band edges in HSE06 failed.", "In the slab's middle, the orbitals that have a U started from the crystal's own filling. Near its faces they went on from a thinner slab's, which had started from that too. The free atoms were slightly shaken. Some or all of the outer Co and Cr ions ended in another filling than the crystal's. The outer ions' other fillings weren't searched, and one may lie lower."]}, "run_times": {"this_property": ["The learned potential PET-OMat, first guess at the structure, which DFT may not use (14 atoms): 7 s on 4 vCPUs (Intel Xeon).", "The learned potential PET-OMat, screening and relaxations of candidate slabs, 4 runs: from 63 s (at most 96 atoms, 1 face) to 2.6 min (at most 96 atoms, 6 faces) on 16 vCPUs, summing to 7.3 min.", "r²SCAN+U single point, 12 runs (spin-polarised): from 31 s (56 atoms, 6 k-points, cell with vacuum) to 15 min (70 atoms, 16 k-points, cell with vacuum) on 16 vCPUs (AMD EPYC), summing to 56 min.", "r²SCAN+U single point, 5 runs (spin-polarised): from 15 s (14 atoms, 108 k-points) to 33 s (28 atoms, 40 k-points) on 4 vCPUs (AMD EPYC), summing to 1.7 min.", "r²SCAN+U single point (70 atoms, 100 k-points, spin-polarised, cell with vacuum): 8.9 min on 32 vCPUs (AMD EPYC).", "r²SCAN+U relaxation in a fixed cell, 8 runs (spin-polarised): from 33 s (14 atoms, 108 k-points, 5 steps) to 21 min (84 atoms, 4 k-points, cell with vacuum, 10 steps) on 16 vCPUs (AMD EPYC), summing to 41 min.", "r²SCAN+U relaxation in a fixed cell, 2 runs (spin-polarised, cell with vacuum): 10 min (84 atoms, 25 k-points, 3 steps) and 19 min (140 atoms, 12 k-points, 7 steps) on 32 vCPUs (AMD EPYC).", "r²SCAN+U single point, out of memory (70 atoms, 100 k-points, spin-polarised, cell with vacuum): 23 s on 32 vCPUs (AMD EPYC).", "r²SCAN+U single point with band energies, 2 runs (spin-polarised, cell with vacuum): 7.2 min (84 atoms, 12 k-points, bands at 29 k-points) and 19 min (140 atoms, 15 k-points, bands at 22 k-points) on 16 vCPUs (AMD EPYC).", "r²SCAN+U single point with band energies (14 atoms, 4×4×4 k-mesh, bands at 1 k-point, spin-polarised): 7 s on 4 vCPUs (AMD EPYC).", "HSE06 single point with band energies (14 atoms, 4×4×4 k-mesh, bands at 2 k-points, spin-polarised): 37 s on 16 vCPUs (AMD EPYC).", "HSE06 single point, with its SCF unconverged (84 atoms, 6 k-points, spin-polarised, cell with vacuum): 20 min on 32 vCPUs (AMD EPYC).", "HSE06 single point, with its SCF unconverged (56 atoms, 6 k-points, spin-polarised, cell with vacuum): 15 min on 16 vCPUs (AMD EPYC).", "HSE06 single point, unfinished (84 atoms, 6 k-points, spin-polarised, cell with vacuum): 5.0 h on 32 vCPUs (AMD EPYC).", "HSE06 single point, unfinished (56 atoms, 6 k-points, spin-polarised, cell with vacuum): 10 h on 16 vCPUs (AMD EPYC).", "Together these used 391 vCPU-hours.", "These runs were for 5 cuts of its faces together."]}}